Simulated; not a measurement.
{"formula": "MgRhIrGa", "space_group": "F-43m", "property": "orbital make-up of the electronic states", "method": {"name": "r²SCAN, with Löwdin's projections of the states", "program": "our DFT code", "known_error": "In our tests on 61 crystals, our DFT code and VASP agreed within 0.05 eV on a centre and 1 point on a share nine times in ten, but another choice of orbitals often changes a share by 10 to 60% of itself, and typically moves a centre by 0.1 eV, or by 0.3 for an early metal's d and 0.7 for a metal's p."}, "notes": ["Our DFT code projects the states on free atoms' orbitals, made orthogonal by Löwdin's method, and our own script averages over energy, so counts and shares are approximate.", "A shell's centre is the mean energy of the middle 80% of its filled states, over all its element's atoms, and its marks are the means around their 10% and 90% points. Its count includes its share of the bonds, so a formally empty shell has one too.", "Energies are from the Fermi level, and states are counted down to −12 eV, or −17 for Ga 4s and Ga 4p. A shell may have gaps between its marks, so its centre is a mean and needn't be a level. Weight in a distant band can pull a mark far out, and the centre too.", "Densities of states are of both spins, and are converged to about 5%, except beside narrow peaks and in dips. Those at the Fermi level are averaged over about 0.1 eV, so beside a steep edge they take in its tail.", "The rest of the states lies in shells that aren't named, such as most elements' outer s, or in no orbital, as between the atoms. Most metals' empty p shells aren't projected on, so their neighbours' counts and shares take in part of that weight.", "These states are calculated without spin–orbit coupling, which would split Ir 5d."], "structure": {"cell": {"a": 6.068}, "sites": [["Mg", "4a", 0, 0, 0], ["Rh", "4c", 0.25, 0.25, 0.25], ["Ir", "4d", 0.75, 0.75, 0.75], ["Ga", "4b", 0.5, 0.5, 0.5]], "relaxed_in": "r²SCAN", "starting_structure": "a calculated one from the Open Quantum Materials Database"}, "values": {"filled_shells": {"Rh 4d": {"electrons_per_atom": 8.6, "centre_eV": -2.3, "lower_mark_eV": -4.4, "upper_mark_eV": -0.9}, "Ir 5d": {"electrons_per_atom": 8.3, "centre_eV": -2.44, "lower_mark_eV": -4.5, "upper_mark_eV": -0.9}, "Ga 4s": {"electrons_per_atom": 1.2, "centre_eV": -7.36, "lower_mark_eV": -8.9, "upper_mark_eV": -3.0}, "Ga 4p": {"electrons_per_atom": 2.4, "centre_eV": -3.84, "lower_mark_eV": -6.1, "upper_mark_eV": -1.1}}, "states_at_the_fermi_level_per_eV_per_atom": 0.25, "mean_states_per_eV_per_atom_in_ranges_from_the_fermi_level": {"−1.5 to 0 eV": 0.98, "−0.3 to 0 eV": 0.28, "0 to 0.3 eV": 0.23, "0 to 1.5 eV": 0.23}, "shares_at_the_fermi_level_percent": {"Ir 5d": 34, "Rh 4d": 32, "Ga 4p": 17, "Ga 4s": 4, "the rest": 14}, "states_at_the_fermi_level_per_eV_per_atom_of_its_element": {"Rh 4d": 0.32, "Ir 5d": 0.34, "Ga 4s": 0.035, "Ga 4p": 0.17}}, "ground_state": {"method": "r²SCAN", "program": "our DFT code", "energy_above_hull_meV_per_atom": 2, "magnetic_order": "none"}, "notes_on_the_results": {"notes": ["Within 1.5 eV of the Fermi level the density of states, per eV and atom and averaged over about 0.1 eV, is highest (1.71) at −1.35 eV. It stays above half of that from −2.43 to −0.58 eV, which reaches beyond those 1.5 eV. Within 1.5 eV of the Fermi level it is lowest (0.13) at +0.85 eV."]}, "run_times": {"this_property": ["Our DFT code, r²SCAN single point with density of states (4 atoms, 10×10×10 k-mesh, 19×19×19 k-mesh for the density of states): 19 s on 4 vCPUs (AMD EPYC)."]}}